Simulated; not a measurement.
{"formula": "Ti4Mo2C3Sb3", "space_group": "C2/c", "property": "Bader charges", "method": {"name": "r²SCAN, with Bader's analysis of the density", "program": "our DFT code", "known_error": "In our tests on over 100 crystals, our DFT code's and VASP's mean charges of an element differed by 0.01 e in the median, and by about 0.3 e at most, in perchlorates, where our DFT code's match a calculation with all the electrons."}, "notes": ["A Bader charge is not an oxidation state: in a salt it's usually smaller, and in an alloy it also counts how the atoms share the space.", "Our own script averages the atoms' charges, and gives any maximum of the density on a bond between two like atoms of a non-metal or metalloid to those atoms.", "Electrons between the atoms, as in an electride, count as an atom's unless the density has a maximum there.", "The values leave out spin–orbit coupling."], "structure": {"cell": {"a": 9.842, "b": 5.696, "c": 13.133, "beta": 104.37}, "sites": [["Ti", "8f", 0.1112, 0.0832, 0.0845], ["Ti", "8f", 0.2218, 0.0836, 0.4155], ["Mo", "8f", 0.0599, 0.4147, 0.9237], ["C", "4c", 0.25, 0.25, 0], ["C", "8f", 0.0853, 0.2436, 0.4998], ["Sb", "4e", 0, 0.909, 0.25], ["Sb", "8f", 0.1642, 0.4193, 0.2514]], "relaxed_in": "r²SCAN", "starting_structure": "a calculated one from the Open Quantum Materials Database"}, "values": {"mean_charges_e": {"Ti": 1.5, "Mo": 0.91, "C": -1.84, "Sb": -0.77}, "mean_basin_volumes_Å3": {"Ti": 9.5, "Mo": 14.1, "C": 12.5, "Sb": 24.8}}, "ground_state": {"method": "r²SCAN", "program": "our DFT code", "energy_above_hull_meV_per_atom": 57, "magnetic_order": "none"}, "run_times": {"this_property": ["Our DFT code, r²SCAN single point with Bader charges (24 atoms, 240 k-points): 99 s on 16 vCPUs (Intel Xeon)."]}}